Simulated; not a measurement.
{"formula": "SrBi2O6", "space_group": "P-31m", "property": "relaxed structure and ground state", "method": {"name": "r²SCAN", "program": "dft", "spin_orbit_shift_from": {"band gap": "r²SCAN+SOC", "formation energy": "r²SCAN+SOC"}, "in_general": "The crystal is relaxed with density functional theory in a plane-wave PAW code, using r²SCAN, a meta-GGA functional, with spin. DFT starts from a learned potential's guess (PET-MAD or PET-OMat) where that lies near the starting structure, and from the starting structure too where the guess goes far. A few collinear magnetic orders are tried wherever a moment survives, and the relaxation keeps the starting symmetry unless such an order lowers it. All this is at 0 K, for perfectly ordered crystals, without zero-point energy, spin–orbit coupling, a Hubbard U or long-range dispersion forces."}, "structure": {"cell": {"a": 5.571, "c": 5.369}, "sites": [["Sr", "1a", 0, 0, 0], ["Bi", "2d", "1/3", "2/3", 0.5], ["O", "6k", 0.3706, 0, 0.2831]], "relaxed_in": "r²SCAN", "starting_structure": "a measured one from the Crystallography Open Database", "before_relaxation": {"space_group": "P-31m", "cell": {"a": 5.541, "c": 5.34}, "sites": [["Sr", "1a", 0, 0, 0], ["Bi", "2d", "1/3", "2/3", 0.5], ["O", "6k", 0.3722, 0, 0.2764]]}}, "values": {"volume_Å3_per_atom": 16.04, "density_g_per_cm3": 6.92, "formation_energy_eV_per_atom": -1.493, "cohesive_energy_eV_per_atom": 4.09, "band_gap_eV": 1.77, "least_direct_gap_eV": 2.02, "formation_energy_with_spin_orbit_eV_per_atom": -1.391, "band_gap_with_spin_orbit_eV": 1.81, "magnetic_order": "none"}, "measured": ["Measured at an unlisted temperature: a = 5.541 Å and c = 5.340 Å (Kumada et al., Journal of Asian Ceramic Societies 2, 150, 2014; COD 1544910). The relaxed volume is 1.6% larger. In the measured cell, the relaxed fractional coordinates put every atom within 0.04 Å of its measured place."], "notes_on_the_results": {"notes": ["Relaxed SrBi₂O₆: space group P-31m, 9 atoms in the primitive cell, 16.04 Å³ per atom, 6.92 g/cm³", "Neighbours: Sr has 6 O at 2.56 Å [SrO₆ octahedron]. Bi has 6 O at 2.11 Å [BiO₆ octahedron, angles 81 to 95°]. O has 2 Bi at 2.11 Å (99° apart) and 1 Sr at 2.56 Å. The shortest Bi–Bi distance is 3.22 Å.", "Formation energy: −1.493 eV per atom, from fcc Sr (space group Fm-3m, ferromagnetic in r²SCAN, unlike the real metal; the moments lower it by about 8 meV per atom), rhombohedral Bi (space group R-3m) and O₂ molecules.", "Magnetism: no moments survive from a start with parallel spins.", "Band gap (r²SCAN): 1.77 eV, indirect, from a point near k = (0.33, 0.33, 0.24) to Γ. The least direct gap is 2.02 eV, at Γ. Here k is in the reciprocal axes of the conventional cell.", "Band gap in r²SCAN, with spin–orbit coupling: 1.81 eV, against 1.77 eV without it. With it the least direct gap is 2.03 eV.", "In r²SCAN the coupling raises the formation energy by 0.102 eV per atom, to −1.391."]}, "run_times": {"this_calculation": ["r²SCAN single point, 3 runs (9 atoms): from 4 s (4×4×4 k-mesh) to 7 s (7×7×7 k-mesh) on 4 vCPUs, summing to 17 s.", "r²SCAN relaxation (9 atoms, 80 k-points, 4 steps): 18 s on 4 vCPUs (AMD EPYC 7R43).", "r²SCAN single point with band energies, 3 runs (9 atoms, 80 k-points): from 4 s (bands at 66 k-points) to 4 s (bands at 21 k-points) on 4 vCPUs, summing to 12 s.", "r²SCAN+SOC single point with band energies (9 atoms, 4×4×4 k-mesh, bands at 11 k-points): 18 s on 4 vCPUs (Intel Xeon Platinum 8259CL).", "Together these used 4.3 vCPU-minutes."]}}